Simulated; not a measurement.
{"formula": "GdYCBr2", "space_group": "P3m1", "property": "Bader charges", "method": {"name": "r²SCAN+rVV10, with Bader's analysis of the density", "program": "our DFT code", "known_error": "In our tests on over 100 crystals, our DFT code's and VASP's mean charges of an element differed by 0.01 e in the median, and by about 0.3 e at most, in perchlorates, where our DFT code's match a calculation with all the electrons."}, "notes": ["A Bader charge is not an oxidation state: in a salt it's usually smaller, and in an alloy it also counts how the atoms share the space.", "Our own script averages the atoms' charges, and gives any maximum of the density on a bond between two like atoms of a non-metal or metalloid to those atoms.", "The remaining notes are on the crystal's structure and ground state.", "r²SCAN+rVV10 can choose the wrong magnetic order, or give one to a crystal that really has none."], "caution": "The crystal's structure or ground state is in some doubt; see the notes after the results.", "structure": {"cell": {"a": 3.771, "c": 9.76}, "sites": [["Gd", "1a", 0, 0, 0], ["Y", "1b", "1/3", "2/3", 0.2758], ["C", "1c", "2/3", "1/3", 0.1389], ["Br", "1a", 0, 0, 0.4711], ["Br", "1b", "1/3", "2/3", 0.8002]], "relaxed_in": "r²SCAN+rVV10", "starting_structure": "a calculated one from the Open Quantum Materials Database"}, "values": {"mean_charges_e": {"Gd": 1.77, "Y": 1.9, "C": -2.23, "Br": -0.72}, "mean_basin_volumes_Å3": {"Gd": 16.6, "Y": 14.5, "C": 20.9, "Br": 34.0}}, "ground_state": {"method": "r²SCAN+rVV10", "program": "our DFT code", "energy_above_hull_meV_per_atom": 8, "magnetic_order": "ferromagnetic", "kind_of_order_is_decided_in_this_method": false}, "notes_on_the_results": {"notes": ["The remaining notes are on the crystal's structure and ground state.", "The magnetic order is undecided, since the lowest states are too close to rank with confidence.", "The gap depends on the order: in r²SCAN+rVV10 and on the same k-points, another state, with opposed spins and no net moment, has a gap that is 0.06 eV wider.", "At its size, the gap in r²SCAN+rVV10 is typically 20 to 40% too narrow, by our tests, and can be under half the real one."]}, "run_times": {"this_property": ["Our DFT code, r²SCAN+rVV10 single point with Bader charges (5 atoms, 576 k-points, spin-polarised): 1.9 min on 4 vCPUs (Intel Xeon)."]}}